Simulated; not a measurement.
{"title": "HCl turning OH into H₂O, on GaN(0001), with OH on three in four of the top Ga atoms and H₂O on the rest", "sort": "an anion's removal by an acid", "process": "chemical etching, by neutral molecules or atoms in a vacuum, with no ions, light or solvent", "equation": "*Ga + *OH + HCl(g) → *Ga–Cl + H₂O(g)", "notation": "A star marks an atom that is bound to the rest of the solid, a dot a dangling bond, and (g) one molecule or atom in the gas.", "surface": "GaN(0001), with OH on three in four of the top Ga atoms and H₂O on the rest.", "molecules": ["HCl, hydrogen chloride"], "series": [{"series": "A molecule parts over two of the surface's atoms (the proton's relay: none; the surface: GaN(0001), with OH on three in four of the top Ga atoms and H₂O on the rest; the atoms to which its halves are drawn: Ga and OH)", "what_changes": "the etchant", "here": "HCl"}, {"series": "A molecule parts over two of the surface's atoms (the etchant: HCl; the surface: GaN(0001), with OH on three in four of the top Ga atoms and H₂O on the rest; the atoms to which its halves are drawn: Ga and OH)", "what_changes": "the proton's relay", "here": "none"}, {"series": "A molecule parts over two of the surface's atoms (the etchant: HCl; the proton's relay: none; the atoms to which its halves are drawn: a cation and OH)", "what_changes": "the surface and its site", "here": "GaN(0001), with OH on three in four of the top Ga atoms and H₂O on the rest; Ga and OH"}], "method": {"slab": "The slab was cut from the bulk crystal, with 4 bilayers, and H on three in four of the back's N atoms, which fills its bands. The lowest 2 bilayers and those H are held. The top's arrangement is the lowest in DFT of several that annealing with the learned potential PET-MAD-S proposed. For this record DFT relaxed all but the 57 held atoms of the slab's 132 (Ga₄₈N₄₈H₂₄O₁₂), in a periodic cell of 11.01 by 11.01 Å at 120° (1.05 nm²) that is 27.5 Å high.", "dft": "Plane-wave PAW DFT, with a cutoff of 540 eV (around which the plane waves fade out), a 2×2 mesh of k-points shifted from Γ by 0.5 and 0.5 of a step, Gaussian smearing of 0.01 eV and a dipole correction. Each gas is one molecule in a box, at the same cutoff. Structures were converged on r²SCAN+rVV10's own forces, to 0.03 eV/Å unless a doubt says otherwise, by our optimiser, in which a learned potential only chooses the next point. Each energy is then a single point with a search for lower electronic states, magnetic ones included. The values in HSE06-D3(BJ), rev-vdW-DF2, RPBE and ωB97M-V are such single points on r²SCAN+rVV10's structures, and not those methods' own minima or saddles. RPBE has no dispersion term, so can put a state that dispersion binds, as it does a large adsorbed molecule, far too high.", "search": "Paths were searched with the potential PET-MAD (PET-MAD-S 1.6, learned from r²SCAN without spin), with D3(BJ) added. From 6 choices of reacting atoms it relaxed 223 poses with the bonds half made, tried to climb from 32 of them to saddles, and drove the bonds from 16 other starts, and found 26 paths, repeats included. The choices were of these sorts: over two bonded atoms; over two atoms that aren't bonded. 8 of the lowest paths were then tried in DFT. The record gives one that runs downhill from the gas if there is one, and otherwise the lowest, preferring those without side reactions. Each saddle has a negative curvature in DFT, and was followed down on both sides. A lower path, or another reaction altogether, may exist. Any barrier between the gas and the path's start wasn't searched for in DFT. Beside those counts, a second search from 33 new starts, with another learned potential, offered DFT two further paths. The lowest product was also sought by a second search, from new starts.", "zero_point_terms": "They are harmonic, from the vibrations of 25 atoms at and around the reacting bonds, with all the others held.", "warnings": "The optimiser's points go through the program's interface for dynamics, which can warn of a trajectory's energy whenever the search jumps to an unrelated structure. A real change of electronic state at a given structure shows against its single point, and is then listed as a doubt."}, "known_errors": ["This sort of step hasn't been checked against measurements. Where 17 saddles from the same search were set against experiments, mostly for small molecules on silicon and metals, r²SCAN+rVV10's energy from the gas was off by 0.38 eV on average (70% of their mean size), and too low in 16.", "In a random 44 steps with a whole barrier, a harder search from another seed moved that by a mean 0.04 eV (3%), and lowered no highest saddle by over 0.05 eV, but in two it found only a barrier 0.3 or 0.5 eV (5 or 48%) higher. Of eight with a partial or stray path, it lowered one by 1.05 eV (75% of those barriers' mean). Of 11 with no barrier, it gave a saddle in one. ", "Energies are electronic ones, extrapolated to no smearing, with no zero-point, thermal or entropy terms and no spin–orbit coupling. They hold for this slab and coverage, and the slab's size wasn't varied for this case."], "doubts": ["The slab is undoped, so the field of the crystal's spontaneous polarisation isn't screened by carriers.", "Some of these results are doubtful; see the notes after them."], "reacting_bonds": {"mechanism_searched": "The molecule's Cl goes to Ga. Its H goes to OH, which leaves as H₂O.", "site_and_mechanism": "over two atoms that aren't bonded", "bonds_to_form": ["Ga85–Cl133", "O127–H134"], "bonds_to_break": ["Cl133–H134"], "bonds_free_to_break_or_stay": ["O127–Ga94"]}, "outcome": "One saddle was found on the path. The step's largest rise is from the path's end to the products apart. Once what leaves is taken away, Cl133 moves by 2.6 Å and bonds to Ga94. No path with both motions was calculated, and one may rise higher.", "values": [{"quantity": "barrier, for a later part of the step", "definition": "The energy of the saddle less that of the path's start.", "eV": {"r²SCAN+rVV10": 0.07, "HSE06-D3(BJ)": 0.09, "rev-vdW-DF2": 0.1, "RPBE": 0.25, "ωB97M-V": 0.05}, "agreement": "The slab's 4 methods with dispersion span 0.05 eV.", "zero_point_term_to_add_eV": {"r²SCAN+rVV10": 0.02}}, {"quantity": "saddle's energy from the gas, for a later part of the step", "definition": "The energy of the saddle less that of the reactants apart. It's negative where the saddle lies below the gas's level.", "eV": {"r²SCAN+rVV10": -0.57, "HSE06-D3(BJ)": -0.57, "rev-vdW-DF2": -0.49, "RPBE": 0.16, "ωB97M-V": -0.37}, "agreement": "The slab's 4 methods with dispersion agree on the sign, and span 0.20 eV, or 35% of r²SCAN+rVV10's value. RPBE, without dispersion, has the opposite sign to r²SCAN+rVV10.", "zero_point_term_to_add_eV": {"r²SCAN+rVV10": 0.13}}, {"quantity": "reverse barrier, for a part of the step", "definition": "The energy of the saddle less that of the path's end.", "eV": {"r²SCAN+rVV10": 0.21, "HSE06-D3(BJ)": 0.17, "rev-vdW-DF2": 0.09, "RPBE": -0.15, "ωB97M-V": 0.2}, "agreement": "The slab's 4 methods with dispersion span 0.12 eV, or 57% of r²SCAN+rVV10's value. RPBE, without dispersion, has the opposite sign to r²SCAN+rVV10.", "zero_point_term_to_add_eV": {"r²SCAN+rVV10": -0.03}}, {"quantity": "largest rise", "definition": "Each method's own largest rise from one state to a later one, between the reactants and the products, among the states that it calculated. In r²SCAN+rVV10 it's from the path's end to the products apart. In r²SCAN+rVV10 its surface after the step lies 0.36 eV above the lowest product found, so a better way to the gas may need up to that much less.", "eV": {"r²SCAN+rVV10": 0.52, "HSE06-D3(BJ)": 0.39, "rev-vdW-DF2": 0.38, "RPBE": 0.4, "ωB97M-V": 0.33}, "agreement": "The slab's 4 methods with dispersion span 0.19 eV, or 37% of r²SCAN+rVV10's value.", "zero_point_term_to_add_eV": {"r²SCAN+rVV10": -0.14}}, {"quantity": "reaction energy", "definition": "The energy of the products apart less that of the reactants apart. It's negative where the step releases energy. The surface after was relaxed from this path's end, and may not be in its lowest form.", "eV": {"r²SCAN+rVV10": -0.25, "HSE06-D3(BJ)": -0.35, "rev-vdW-DF2": -0.21, "RPBE": -0.07, "ωB97M-V": -0.23}, "agreement": "The slab's 4 methods with dispersion agree on the sign, and span 0.14 eV, or 56% of r²SCAN+rVV10's value. RPBE, without dispersion, has the same sign as r²SCAN+rVV10.", "zero_point_term_to_add_eV": {"r²SCAN+rVV10": 0.02}}, {"quantity": "reaction energy to the lowest product found", "definition": "The same equation's energy, to the lowest product of a separate search over sites and conformers, which a learned potential proposed and DFT relaxed. No path to that product was calculated. This case's series take this value. Its route or site: over two bonded atoms. In it Ga85 is bonded to N84, N73, N76 and Cl133; Cl133 is bonded to Ga85.", "eV": {"r²SCAN+rVV10": -0.61, "HSE06-D3(BJ)": -0.72, "rev-vdW-DF2": -0.57, "RPBE": -0.44, "ωB97M-V": -0.63}, "agreement": "The slab's 4 methods with dispersion agree on the sign, and span 0.15 eV, or 25% of r²SCAN+rVV10's value. RPBE, without dispersion, has the same sign as r²SCAN+rVV10."}, {"quantity": "reaction energy before anything leaves", "definition": "The energy of the path's end less that of the reactants apart.", "eV": {"r²SCAN+rVV10": -0.78, "HSE06-D3(BJ)": -0.74, "rev-vdW-DF2": -0.58, "RPBE": 0.31, "ωB97M-V": -0.57}, "agreement": "The slab's 4 methods with dispersion agree on the sign, and span 0.21 eV, or 27% of r²SCAN+rVV10's value. RPBE, without dispersion, has the opposite sign to r²SCAN+rVV10.", "zero_point_term_to_add_eV": {"r²SCAN+rVV10": 0.16}}, {"quantity": "desorption energy of what leaves", "definition": "The energy of the products apart less that of the path's end. It includes the surface's relaxation afterwards, and no barrier to it was searched for. In r²SCAN+rVV10 its surface after the step lies 0.36 eV above the lowest product found, so a better way to the gas may need up to that much less.", "eV": {"r²SCAN+rVV10": 0.52, "HSE06-D3(BJ)": 0.39, "rev-vdW-DF2": 0.37, "RPBE": -0.38, "ωB97M-V": 0.33}, "agreement": "The slab's 4 methods with dispersion agree on the sign, and span 0.19 eV, or 37% of r²SCAN+rVV10's value. RPBE, without dispersion, has the opposite sign to r²SCAN+rVV10.", "zero_point_term_to_add_eV": {"r²SCAN+rVV10": -0.14}}], "rate_constants": {"about": "log₁₀ of rates in s⁻¹ over one saddle at one site, by harmonic transition-state theory. Each takes its method's energies, and r²SCAN+rVV10's quantum vibrations of the atoms that the zero-point terms cover, with those under 50 cm⁻¹ raised to that. The spread is that of the methods with dispersion. It isn't the whole error, since tunnelling, other paths, anharmonic motion and the other atoms' entropy are left out. None is given where a barrier is too low for the theory, or from a molecule that the method binds by under 3kT. They haven't been checked against measurements, and aren't rates of growth or etching.", "tables": [{"of": "From the gas over the saddle. It's for a free site and an ideal gas at 1 Torr, and holds while adsorbed molecules mostly desorb again. None is given where they would mostly fill the site. That saddle is only a later part's, and an earlier one may lie higher. The products lie above this saddle, so the whole step can be far slower.", "rates": [{"celsius": 250, "log10_per_second": {"r²SCAN+rVV10": null, "HSE06-D3(BJ)": null, "rev-vdW-DF2": 4.9, "RPBE": -1.4, "ωB97M-V": 3.7}}, {"celsius": 600, "log10_per_second": {"r²SCAN+rVV10": 3.6, "HSE06-D3(BJ)": 3.7, "rev-vdW-DF2": 3.2, "RPBE": -0.6, "ωB97M-V": 2.5}, "spread_in_decades": 1.2}]}, {"of": "From the path's start over the saddle. The molecule can desorb instead, so this doesn't rank gases by how readily they react. That saddle is only a later part's, and an earlier one may lie higher. The products lie above this saddle, so the whole step can be far slower.", "rates": [{"celsius": 25, "log10_per_second": {"r²SCAN+rVV10": 10.5, "HSE06-D3(BJ)": 10.2, "rev-vdW-DF2": 10.1, "RPBE": null, "ωB97M-V": 10.9}, "spread_in_decades": 0.8}, {"celsius": 250, "log10_per_second": {"r²SCAN+rVV10": 11.2, "HSE06-D3(BJ)": 11.0, "rev-vdW-DF2": 10.9, "RPBE": null, "ωB97M-V": 11.4}, "spread_in_decades": 0.5}, {"celsius": 600, "log10_per_second": {"r²SCAN+rVV10": 11.5, "HSE06-D3(BJ)": 11.4, "rev-vdW-DF2": 11.4, "RPBE": null, "ωB97M-V": 11.7}, "spread_in_decades": 0.3}]}, {"of": "Backwards from the path's end over the saddle. The molecule can desorb instead, so this doesn't rank gases by how readily they react. That saddle is only a later part's, and an earlier one may lie higher.", "rates": [{"celsius": 25, "log10_per_second": {"r²SCAN+rVV10": 9.9, "HSE06-D3(BJ)": 10.5, "rev-vdW-DF2": 11.9, "RPBE": null, "ωB97M-V": 10.0}, "spread_in_decades": 2.0}, {"celsius": 250, "log10_per_second": {"r²SCAN+rVV10": 11.3, "HSE06-D3(BJ)": 11.7, "rev-vdW-DF2": null, "RPBE": null, "ωB97M-V": 11.4}}, {"celsius": 600, "log10_per_second": {"r²SCAN+rVV10": 12.0, "HSE06-D3(BJ)": 12.2, "rev-vdW-DF2": null, "RPBE": null, "ωB97M-V": null}}]}]}, "states": {"about": "All of these are r²SCAN+rVV10's, unless a key names another method. An atom's number is its place in the cell, and a bonded neighbour is any atom within about 1.3 times the sum of the covalent radii, which at a saddle can be a mere contact. Energies count from the surface before the step, with any arriving gas far away. An imaginary wavenumber is from DFT's curvature along a direction that the optimiser's model gave, so its size is a lower limit. Stiff vibrations are the harmonic ones above 1300 cm⁻¹, of the atoms around the reacting bonds alone. A slab's gap and edges are those of the whole thin slab at its k-points, surface states and underside included, so they aren't the material's own. Those points omit Γ, so they can overstate even the slab's gap, and serve only to compare states. Where a molecule has no bound empty level, its LUMO is a state of its box. The dipole is the whole cell's, and is positive where its positive end is on top.", "in_order": [{"state": "the surface before the step", "is": "a minimum", "lengths_Å": {"O127–Ga94": 1.84}, "stiff_vibrations_per_cm": [2806, 2866, 3313, 3683, 3717, 3795, 3811], "bonded_neighbours_Å": {"Ga85": "O106 1.84, N84 1.94, N73 1.95, N76 1.96", "Ga94": "O127 1.84, N84 1.94, N81 1.95, N82 1.95", "O127": "H128 0.96, Ga94 1.84"}, "bader_charges_e": {"Ga85": 1.74, "Ga94": 1.74, "O127": -1.26}, "gap_eV": {"r²SCAN+rVV10": 3.03, "HSE06-D3(BJ)": 3.76}, "band_edges_from_the_vacuum_eV": {"r²SCAN+rVV10": {"highest_filled": -6.6, "lowest_empty": -3.56}, "HSE06-D3(BJ)": {"highest_filled": -7.2, "lowest_empty": -3.44}}, "dipole_e_Å": -1.27}, {"state": "the arriving gas", "is": "a molecule of HCl", "lengths_Å": {"Cl133–H134": 1.28}, "stiff_vibrations_per_cm": [2974], "bonded_neighbours_Å": {"Cl133": "H134 1.28", "H134": "Cl133 1.28"}, "bader_charges_e": {"Cl133": -0.29, "H134": 0.29}, "homo_lumo_gap_eV": {"r²SCAN+rVV10": 7.77, "HSE06-D3(BJ)": 8.29}}, {"state": "the path's start", "is": "a minimum", "energy_eV": -0.64, "lengths_Å": {"Ga85–Cl133": 4.04, "O127–H134": 1.04, "Cl133–H134": 1.83, "O127–Ga94": 1.91}, "bonded_neighbours_Å": {"Ga85": "O106 1.80, N73 1.96, N84 1.97, N76 1.97", "Ga94": "O127 1.91, N82 1.92, N84 1.93, N81 1.94", "O127": "H128 1.03, H134 1.04, Ga94 1.91", "Cl133": "none", "H134": "O127 1.04"}, "bader_charges_e": {"Ga85": 1.74, "Ga94": 1.74, "O127": -1.28, "Cl133": -0.72, "H134": 0.62, "sum over the atoms from the gas": -0.1}, "gap_eV": {"r²SCAN+rVV10": 2.76, "HSE06-D3(BJ)": 3.47}, "dipole_e_Å": -1.82, "other_bonds_since_the_reactants": "H107–O111, O111–H123, H112–O129, H114–O117 and O115–H130 formed, and H107–O129, O111–H112, O113–H114, O120–H130 and O122–H123 parted"}, {"state": "the saddle", "is": "a saddle", "energy_eV": -0.57, "lengths_Å": {"Ga85–Cl133": 3.51, "O127–H134": 1.01, "Cl133–H134": 1.94, "O127–Ga94": 1.92}, "angles_deg": {"H134–Cl133–Ga85": 76, "Cl133–H134–O127": 170, "Ga94–O127–H134": 115}, "imaginary_wavenumber_per_cm": 56, "bonded_neighbours_Å": {"Ga85": "O106 1.84, N73 1.96, N76 1.96, N84 1.97", "Ga94": "N82 1.92, N84 1.94, N81 1.94, O127 1.92", "O127": "H134 1.01, H128 1.04, Ga94 1.92", "Cl133": "none", "H134": "O127 1.01"}, "bader_charges_e": {"Ga85": 1.73, "Ga94": 1.73, "O127": -1.28, "Cl133": -0.74, "H134": 0.63}, "gap_eV": {"r²SCAN+rVV10": 3.03, "HSE06-D3(BJ)": 3.75}, "dipole_e_Å": -1.61, "other_bonds_since_the_reactants": "H107–O111, O111–H123, H112–O129, H114–O117 and O115–H130 formed, and H107–O129, O111–H112, O113–H114, O120–H130 and O122–H123 parted"}, {"state": "the path's end", "is": "a minimum", "energy_eV": -0.78, "lengths_Å": {"Ga85–Cl133": 2.44, "O127–H134": 0.98, "Cl133–H134": 2.08, "O127–Ga94": 1.94}, "bonded_neighbours_Å": {"Ga85": "N76 1.97, N73 1.97, N84 2.03, O106 2.04, Cl133 2.44", "Ga94": "N82 1.92, N81 1.93, N84 1.93, O127 1.94", "O127": "H134 0.98, H128 1.08, Ga94 1.94", "Cl133": "Ga85 2.44", "H134": "O127 0.98"}, "bader_charges_e": {"Ga85": 1.74, "Ga94": 1.73, "O127": -1.27, "Cl133": -0.7, "H134": 0.62}, "gap_eV": {"r²SCAN+rVV10": 3.03, "HSE06-D3(BJ)": 3.76}, "dipole_e_Å": -1.1, "other_bonds_since_the_reactants": "Ga86–O106, Ga89–O106, H107–O111, O111–H123, H112–O129, H114–O117 and O115–H130 formed, and H107–O129, O111–H112, O113–H114, O120–H130 and O122–H123 parted"}, {"state": "the surface after the step", "is": "a minimum", "lengths_Å": {"Ga85–Cl133": 3.83}, "stiff_vibrations_per_cm": [1391, 1602, 2341, 2646, 3231, 3265, 3793, 3826], "bonded_neighbours_Å": {"Ga85": "O106 1.81, N73 1.95, N84 1.96, N76 1.97", "Ga94": "N82 1.94, N84 1.94, N81 1.95, Cl133 2.20", "Cl133": "Ga94 2.20"}, "bader_charges_e": {"Ga85": 1.75, "Ga94": 1.66, "Cl133": -0.64}, "gap_eV": {"r²SCAN+rVV10": 3.04, "HSE06-D3(BJ)": 3.77}, "band_edges_from_the_vacuum_eV": {"r²SCAN+rVV10": {"highest_filled": -6.78, "lowest_empty": -3.74}, "HSE06-D3(BJ)": {"highest_filled": -7.38, "lowest_empty": -3.62}}, "dipole_e_Å": -1.37, "other_bonds_since_the_reactants": "Ga94–Cl133, H107–O111, O111–H123, H112–O129, H114–O117 and O115–H130 formed, and H107–O129, O111–H112, O113–H114, O120–H130 and O122–H123 parted"}, {"state": "the leaving gas", "is": "a molecule of H₂O", "lengths_Å": {"O127–H134": 0.96}, "stiff_vibrations_per_cm": [1641, 3811, 3912], "bonded_neighbours_Å": {"O127": "H128 0.96, H134 0.96", "H134": "O127 0.96"}, "bader_charges_e": {"O127": -1.13, "H134": 0.57}, "homo_lumo_gap_eV": {"r²SCAN+rVV10": 7.22, "HSE06-D3(BJ)": 7.97}}]}, "structures": {"about": "Positions in Å of the reacting groups and the atoms that hold them, with the vacuum along +z. The minima and saddles are r²SCAN+rVV10's. The slab is periodic in its plane, so two bonded atoms may be printed a cell apart.", "the path's start": "N73 -1.85 6.38 14.75; N76 0.93 4.76 14.74; N81 -4.61 1.59 14.71; N82 -4.55 4.76 14.76; N84 -1.81 3.18 14.82; Ga85 -0.90 4.81 15.45; Ga94 -3.67 3.16 15.35; O106 -0.59 5.30 17.15; O127 -3.86 2.80 17.22; H128 -3.91 1.78 17.34; Cl133 -1.73 3.23 19.07; H134 -3.12 3.09 17.89", "the saddle": "N73 -1.88 6.40 14.72; N76 0.95 4.74 14.71; N81 -4.60 1.59 14.72; N82 -4.56 4.76 14.76; N84 -1.79 3.20 14.84; Ga85 -0.88 4.86 15.40; Ga94 -3.66 3.16 15.35; O106 -0.35 5.83 16.86; O127 -3.75 2.82 17.24; H128 -3.79 1.78 17.37; Cl133 -1.28 3.59 18.65; H134 -2.96 3.16 17.78", "the path's end": "N73 -1.86 6.37 14.78; N76 0.93 4.73 14.75; N81 -4.61 1.60 14.69; N82 -4.57 4.77 14.75; N84 -1.80 3.20 14.81; Ga85 -0.87 4.84 15.53; Ga94 -3.67 3.17 15.30; O106 0.02 6.31 16.63; O127 -3.85 2.78 17.19; H128 -3.84 1.71 17.31; Cl133 -1.22 4.08 17.82; H134 -3.09 3.17 17.68"}, "notes_on_the_results": {"doubts": ["At the path's start Cl133–H134 parted already. No saddle was located for that, and one may lie higher.", "By the path's start, H107–O111 and O111–H123 formed, and H107–O129, O111–H112, O113–H114, O120–H130 and O122–H123 parted too. The equation doesn't show that, and the energies include it.", "By the saddle, O115–H130 formed too. The equation doesn't show that, and the energies include it.", "At the saddle none of the step's own bonds is clearly forming or breaking: each is either well beyond a bond's length or little changed by the unstable mode, in which H108 moves most. So it's either a very loose saddle or that of another motion on the way, such as a group's turning. Values that rest on it are this path's, and a better path may lie lower."]}, "run_times": ["search for the step's paths with the learned potential PET-MAD and D3(BJ) (134 atoms): 4,918 s on 16 vCPUs (AMD EPYC).", "starts for a second search with the learned potential PET-MAD and D3(BJ) (134 atoms): 496 s on 8 vCPUs (Intel Xeon).", "searches for saddles and their ends with a learned potential, and not DFT (134 atoms): 68 s on one shared H100.", "single points on a second search's paths with the learned potential PET-MAD and D3(BJ) (134 atoms): 204 s on 4 vCPUs (AMD EPYC).", "r²SCAN+rVV10 relaxation, with the learned potential PET-MAD choosing the steps, 7 runs (131 to 132 atoms): 64 to 272 s each on 16 vCPUs (AMD EPYC, Intel Xeon).", "r²SCAN+rVV10 single point, with a search for lower electronic states, 10 runs (131 to 134 atoms): 104 to 346 s each on 16 vCPUs (AMD EPYC, Intel Xeon).", "r²SCAN+rVV10 relaxation of a molecule in the DFT code, with the learned potential PET-MAD choosing the steps, 2 runs (2 to 3 atoms): 11 to 16 s each on 8 vCPUs (AMD EPYC).", "r²SCAN+rVV10 single point of a molecule in the DFT code, with a search for lower electronic states, 2 runs (2 to 3 atoms): 15 to 39 s each on 8 vCPUs (AMD EPYC, Intel Xeon).", "r²SCAN+rVV10 search for saddles and their ends in the DFT code, with the learned potential PET-MAD choosing the steps (134 atoms): 3,203 s on 16 vCPUs (Intel Xeon).", "search for the lowest product with the learned potential PET-MAD and D3(BJ) (134 atoms): 719 s on 16 vCPUs (AMD EPYC).", "first guesses at the step's saddles with the learned potential PET-MAD and D3(BJ) (134 atoms): 630 s on 16 vCPUs (AMD EPYC).", "relaxations with a learned potential, and not DFT (131 atoms): 34 s on one shared H100.", "checks of the proposed structures with the learned potential PET-MAD and D3(BJ) (134 atoms): 38 s on 8 vCPUs (AMD EPYC).", "relaxations with the learned potential PET-MAD and D3(BJ) (131 atoms): 49 s on 8 vCPUs (AMD EPYC).", "rev-vdW-DF2 single point, with a search for lower electronic states, 2 runs (131 to 132 atoms): 96 to 264 s each on 16 vCPUs (AMD EPYC, AMD EPYC 9755).", "RPBE single point, with a search for lower electronic states, 2 runs (131 to 132 atoms): 90 to 155 s each on 16 vCPUs (AMD EPYC, Intel Xeon).", "HSE06-D3(BJ) single point, with a search for lower electronic states (131 atoms): 1,651 s on 16 vCPUs (Intel Xeon).", "ωB97M-V single point, with a search for lower electronic states (131 atoms): 4,564 s on 16 vCPUs (Intel Xeon).", "rev-vdW-DF2 single point of a molecule in the DFT code, with a search for lower electronic states, 2 runs (2 to 3 atoms): 12 to 23 s each on 8 vCPUs (AMD EPYC, Intel Xeon).", "RPBE single point of a molecule in the DFT code, with a search for lower electronic states, 2 runs (2 to 3 atoms): 6 s each on 8 vCPUs (AMD EPYC).", "HSE06-D3(BJ) single point of a molecule in the DFT code, with a search for lower electronic states, 2 runs (2 to 3 atoms): 9 to 14 s each on 8 vCPUs (AMD EPYC).", "ωB97M-V single point of a molecule in the DFT code, with a search for lower electronic states, 2 runs (2 to 3 atoms): 33 to 78 s each on 8 vCPUs (AMD EPYC, Intel Xeon).", "HSE06-D3(BJ) single point, with a search for lower electronic states (132 atoms): 27 s on one H100.", "ωB97M-V single point, with a search for lower electronic states (132 atoms): 61 s on one H200.", "rev-vdW-DF2 single points on 4 structures in the DFT code, with a search for lower electronic states (134 atoms): 1,193 s on 16 vCPUs (Intel Xeon).", "RPBE single points on 4 structures in the DFT code, with a search for lower electronic states (134 atoms): 430 s on 16 vCPUs (AMD EPYC).", "HSE06-D3(BJ) single points on 4 structures in the DFT code, with a search for lower electronic states (134 atoms): 4,492 s on 16 vCPUs (Intel Xeon).", "ωB97M-V single points on 4 structures in the DFT code, with a search for lower electronic states (134 atoms): 19,495 s on 16 vCPUs (Intel Xeon).", "r²SCAN+rVV10 force constants by finite differences in the DFT code, 5 runs (131 to 134 atoms): 1,920 to 5,068 s each on 16 vCPUs (AMD EPYC, AMD EPYC 9755, Intel Xeon, Intel Xeon 6975P-C).", "r²SCAN+rVV10 force constants by finite differences in the DFT code, 2 runs (2 to 3 atoms): 27 to 34 s each on 8 vCPUs (AMD EPYC)."]}